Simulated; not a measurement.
{"film": "hydrogenated amorphous silicon, with 10% H", "gas": "Ar", "method": "Plane-wave PAW DFT in VASP 6.6.1, at Γ, in fixed periodic cells with one neutral molecule or atom of the gas. The learned potential PET-MAD-S 1.6, with D3, proposed the sites and paths, and chose the optimiser's steps. Any structure here was then relaxed on r²SCAN+rVV10's own forces, with a cutoff of 400 eV and VASP's standard PAW datasets for most non-metals. Those settings also gave the vibrations, and leave multiple bonds such as N₂'s about 1% too long. Energies are single points at those structures, with more accurate datasets and a cutoff of 600 eV, in r²SCAN+rVV10, rev-vdW-DF2, PBE0-D3(BJ) and r²SCAN. The last lacks long-range dispersion, and any of them may prefer another site or path than the first's. Spin is assumed to be absent. Energies have no zero-point or thermal term, unless they say so.", "cells": "The film is modelled by 6 periodic cells, with no surface, which were chosen from 20 for a low energy, a wide gap and few dangling bonds. First learned NEP potentials quenched them from the melt at a median of about 20 K/ps and a chosen density, with springs against gas molecules, and the learned PET-MAD-S 1.6 annealed those. r²SCAN, in an earlier build of our DFT code, then aged each by keeping whichever of over 100 local disturbances lowered it, and r²SCAN+rVV10 relaxed it to zero stress. This case tried 5 of them, with their atoms relaxed again in VASP.", "check_against_measurements": "This case has no verdict of its own. r²SCAN+rVV10's medians, with zero-point energy, were compared with measurements by marks that were set beforehand. Plain, melt-quenched amorphous SiO₂ passes, against silica glass. For He, Ne, H₂, O₂, Ar and N₂ the barriers to diffusion are off by 0.11 eV (14%) on average, and the permeabilities, at 200 to 1,000 °C, by a factor of 5. With Kr too, the permeabilities' activation energies are off by 0.16 eV (19%). Ar's barriers are too high, and O₂'s and N₂'s too low. SiO₂ of ordinary density that was built by bond switching is too open: its permeabilities are about 30 times too high, and their activation energies just miss their mark of 25%. A looser set of four barriers to diffusion, whose real films may differ from these cells, is off by 44%, and misses its mark of 35%. He's in amorphous ZrSiO₄ is within 1%, and water's is too low by under 10% in SiO₂ and by about a quarter in porous SiCOH, but H₂'s in hydrogenated carbon is six times too high. Against membranes that probably have pores or defects, with no mark, the activation energies of He and H₂ in SiC:H are six to eight times too high, and in the most methylated SiCOH, He's is about 20% too high and CO₂'s a third of the measured one. So a deposited film may pass a gas far more easily than these cells do.", "known_errors": "These are of the barrier to permeation in r²SCAN+rVV10, with percentages of the values' mean size. A case's cells scatter by 0.42 eV (37%) on average, as a standard deviation, so a median of five is itself rough. In cells of 22 films, nearly all of light elements, eight k-points or single points in a second code (our DFT code) each moved it by under 0.01 eV (under 1%) on average. Relaxing at the final settings moved it by 0.02 eV (1%), mostly through one cell that fell by a fifth. In the learned potential, eight copies of the cell with one molecule lowered it by 0.04 eV (3%) on average, and by up to 0.12 eV, in the 20 that converged. A harder search from another seed gave the same value, to 0.03 eV, in 24 of 28 cells, a lower one in two, a higher one in one, and no path in one. ", "film_alone": {"atoms_in_a_cell": {"H": 12, "Si": 108}, "density_g_per_cm3": 2.16, "median_gap_at_Γ_eV": {"r²SCAN+rVV10": 1.17, "rev-vdW-DF2": 1.01, "PBE0-D3(BJ)": 2.23, "r²SCAN": 1.18}}, "definitions": "A cell's path is the lowest that was found on which the gas can go on without end, in any one direction, through the periodic film. A window is a narrow place between two voids, and a top is a maximum of the energy along a path. The barrier to permeation is the highest top's energy minus the free gas's, and is negative where the whole path lies below that. The barrier to diffusion is that top's energy minus the cell's lowest site's, for a gas that has come to equilibrium among the sites. The gas has to stay whole, with no new covalent bond, though it may bind to a metal's ion, and H₂O, NH₃, HF and H₂ to any cation. Nothing here includes pinholes, cracks, grain boundaries, pores wider than a cell or transport after a reaction, any of which can carry far more in a real film. The potential searched the windows, dropping any hop in which the gas reacts, and it alone shows that a path joins up. DFT converged those of its tops that could be the highest, and their rivals, and then relaxed to both sides of the highest. A ring is a loop of the film's bonds at that top. The gas is followed in straight lines from the top to the minima on both sides, and may cross the smallest ring well before or after the top, which counts only if that ring is still whole. A larger ring is also named if one was found around the gas at the top. A top's lowest vibration is taken for the one along the path, and is left out. The gas's vibrations are harmonic, with the film held. One whose force constant is negative or under 0.05 eV/Å² is listed as soft, and is raised to that wherever it's used. The film's strain energy is that of its atoms as they stand, with the gas taken away, minus the relaxed film's. Two of the film's atoms count as bonded up to 0.33 Å beyond their covalent radii's sum, but not a metal to a metal, Si or Ge, nor two cations that only share an edge. A bond is listed as broken or made only if their distance also changes by more than 0.5 Å.", "cells_with_a_value": 5, "median_barrier_to_permeation_eV": {"r²SCAN+rVV10": 4.2, "rev-vdW-DF2": 3.82, "PBE0-D3(BJ)": 3.88, "r²SCAN": 4.42}, "methods_with_dispersion_agree_on_that": {"on_the_sign": true, "spread_eV": 0.38, "as_a_percent_of_r²SCAN+rVV10's": 9}, "median_barrier_to_diffusion_eV": {"r²SCAN+rVV10": 4.43, "rev-vdW-DF2": 4.04, "PBE0-D3(BJ)": 4.09, "r²SCAN": 4.42}, "r²SCAN+rVV10's_medians_with_the_gas's_zero-point_energy_eV": {"permeation": 4.23, "diffusion": 4.44}, "rough_permeability": {"about": "By transition-state theory at each cell's highest top alone: (kT/h) × (q_top/q_gas) × exp(−E/kT) × L²/(3V) ÷ RT. E is the barrier to permeation with no zero-point energy, L the path's repeat and V the cell's volume. q_top is the partition function of the gas's vibrations there, less the lowest, and q_gas the free ideal gas's in a unit volume, both from the bottoms of their wells. Every method takes r²SCAN+rVV10's vibrations. For a dilute gas, the flux through a film is this times the difference in pressure, divided by the thickness. It leaves out other paths and tops, tunnelling, the film's own motion and any change in the film on heating. It's therefore uncertain by a power of ten at best, and by many where the barrier is high, the film is cold or the cells differ.", "median_log10_of_mol_per_m_s_Pa": {"25 °C": {"r²SCAN+rVV10": -85.7, "rev-vdW-DF2": -79.2, "PBE0-D3(BJ)": -80.2, "r²SCAN": -89.5}, "200 °C": {"r²SCAN+rVV10": -59.3, "rev-vdW-DF2": -55.2, "PBE0-D3(BJ)": -55.8, "r²SCAN": -61.7}, "400 °C": {"r²SCAN+rVV10": -45.9, "rev-vdW-DF2": -43.1, "PBE0-D3(BJ)": -43.5, "r²SCAN": -47.6}}, "r²SCAN+rVV10's_in_each_cell": {"25 °C": [-103.8, -65.5, -85.7, -48.2, -90.2], "200 °C": [-70.8, -46.6, -59.3, -35.7, -62.1], "400 °C": [-54.1, -37.0, -45.9, -29.3, -47.8]}}, "by_cell": {"cell 1": {"search": "The potential tried 74 windows and relaxed 82 hops among 54 sites, in 38,375 force calls. The path repeats after 13.4 Å. DFT was run at 3 of its 16 tops, and at 9 of rival paths.", "highest_top": {"energy_above_the_free_gas_eV": {"r²SCAN+rVV10": 5.26, "rev-vdW-DF2": 4.86, "PBE0-D3(BJ)": 5.1, "r²SCAN": 5.52}, "r²SCAN+rVV10": {"it_is": "a converged saddle", "zero-point_energy_above_the_free_gas's_eV": 0.03, "gas's_wavenumbers_per_cm": [260, 310], "nearest_contacts_Å": "Ar···Si 2.61, Ar···Si 2.64, Ar···Si 2.64, Ar···Si 2.66, Ar···Si 2.71, Ar···Si 2.84", "gas's_Bader_charge": -0.17, "from_its_centre_to_the_untouched_film's_nearest_atom_Å": 2.18, "film's_largest_move_Å": "H 0.62", "film's_strain_energy_eV": 1.51, "film's_bonds_changed": "none", "film's_atoms_within_4_Å_of_that_centre": "Si 0.80 -0.49 -2.44; Si 2.03 -1.58 -0.59; Si 0.73 1.04 2.31; Si -1.47 -0.04 2.22; Si -2.70 0.00 -0.23; Si -1.37 0.75 -2.37; Si 2.63 -0.01 1.19; Si 0.33 2.87 0.85; Si 2.17 1.43 -2.49; Si -1.94 3.19 0.06; Si 1.05 -3.60 0.25; Si 2.09 3.07 -0.75; Si -0.91 -2.19 3.01"}}, "barrier_to_diffusion_eV": {"r²SCAN+rVV10": 5.18, "rev-vdW-DF2": 4.75, "PBE0-D3(BJ)": 5.05, "r²SCAN": 5.22}, "the_step_across_that_top_in_r²SCAN+rVV10": {"gas's_move_Å": 3.3, "film's_largest_move_Å": 0.5, "smallest_ring_found_that_the_gas_passes_through": "Si₁₀", "larger_ring_found_around_the_gas_at_the_top": "Si₁₁", "top_above_the_minima_on_its_two_sides,_at_the_relaxations'_settings_eV": [2.77, 0.62]}}, "cell 2": {"search": "The potential tried 72 windows and relaxed 15 hops among 30 sites, in 10,862 force calls. The path repeats after 13.0 Å. DFT was run at 2 of its 4 tops, and at 1 of rival paths.", "highest_top": {"energy_above_the_free_gas_eV": {"r²SCAN+rVV10": 3.01, "rev-vdW-DF2": 2.87, "PBE0-D3(BJ)": 2.8, "r²SCAN": 3.22}, "r²SCAN+rVV10": {"it_is": "a converged saddle", "zero-point_energy_above_the_free_gas's_eV": 0.03, "gas's_wavenumbers_per_cm": [170, 260], "nearest_contacts_Å": "Ar···H 2.27, Ar···H 2.60, Ar···H 2.68, Ar···Si 2.76, Ar···Si 2.84, Ar···Si 2.95", "gas's_Bader_charge": -0.08, "from_its_centre_to_the_untouched_film's_nearest_atom_Å": 0.77, "film's_largest_move_Å": "H 1.54", "film's_strain_energy_eV": 1.49, "film's_bonds_changed": "none", "film's_atoms_within_4_Å_of_that_centre": "H -2.17 0.49 0.45; H 0.50 -1.63 -1.96; H -0.13 0.90 -2.52; Si -2.50 -0.97 0.63; Si 2.71 -0.74 0.44; Si 0.74 2.85 -0.19; Si 2.48 1.58 0.74; Si 1.85 -1.96 -1.41; Si -1.13 -2.93 0.70; H -0.37 -3.14 -0.57; Si 0.61 2.19 -2.45; Si 2.02 -1.72 2.43; Si -1.58 3.26 0.54"}}, "barrier_to_diffusion_eV": {"r²SCAN+rVV10": 2.44, "rev-vdW-DF2": 2.33, "PBE0-D3(BJ)": 2.32, "r²SCAN": 2.41}, "the_step_across_that_top_in_r²SCAN+rVV10": {"gas's_move_Å": 6.4, "film's_largest_move_Å": 2.1, "smallest_ring_found_that_the_gas_passes_through": "Si₉", "larger_ring_found_around_the_gas_at_the_top": "Si₁₁", "top_above_the_minima_on_its_two_sides,_at_the_relaxations'_settings_eV": [2.44, 1.06]}}, "cell 3": {"search": "The potential tried 74 windows and relaxed 99 hops among 65 sites, in 46,796 force calls. The path repeats after 13.2 Å. DFT was run at 1 of its 5 tops, and at 5 of rival paths.", "highest_top": {"energy_above_the_free_gas_eV": {"r²SCAN+rVV10": 4.2, "rev-vdW-DF2": 3.82, "PBE0-D3(BJ)": 3.88, "r²SCAN": 4.42}, "r²SCAN+rVV10": {"it_is": "a converged saddle", "zero-point_energy_above_the_free_gas's_eV": 0.03, "gas's_wavenumbers_per_cm": [190, 240], "nearest_contacts_Å": "Ar···H 2.40, Ar···Si 2.76, Ar···Si 2.77, Ar···Si 2.86, Ar···Si 2.87, Ar···Si 3.04", "gas's_Bader_charge": -0.1, "from_its_centre_to_the_untouched_film's_nearest_atom_Å": 1.8, "film's_largest_move_Å": "H 2.06", "film's_strain_energy_eV": 2.41, "film's_bonds_changed": {"broken": {"Si–H": 1, "Si–Si": 1}, "made": {"Si–H": 1}}, "film's_atoms_within_4_Å_of_that_centre": "H 1.42 1.11 -1.58; Si 2.72 -0.12 0.40; Si 1.34 0.02 2.43; Si -1.49 -1.63 -1.81; Si -2.69 0.37 -0.95; Si -0.74 1.35 2.63; Si -2.69 0.85 1.40; Si 1.40 0.31 -2.83; Si 0.92 -2.02 -2.29; Si -1.56 2.20 -1.94; H -1.39 -0.75 -3.03; H 1.29 3.59 -1.15"}}, "barrier_to_diffusion_eV": {"r²SCAN+rVV10": 4.43, "rev-vdW-DF2": 4.04, "PBE0-D3(BJ)": 4.09, "r²SCAN": 4.42}, "the_step_across_that_top_in_r²SCAN+rVV10": {"gas's_move_Å": 7.3, "film's_largest_move_Å": 1.9, "smallest_ring_found_that_the_gas_passes_through": "Si₁₁", "top_above_the_minima_on_its_two_sides,_at_the_relaxations'_settings_eV": [4.43, 1.09]}}, "cell 4": {"search": "The potential tried 71 windows and relaxed 9 hops among 23 sites, in 6,649 force calls. The path repeats after 13.6 Å. DFT was run at 1 of its 3 tops, and at 0 of rival paths.", "highest_top": {"energy_above_the_free_gas_eV": {"r²SCAN+rVV10": 1.99, "rev-vdW-DF2": 1.91, "PBE0-D3(BJ)": 1.85, "r²SCAN": 2.21}, "r²SCAN+rVV10": {"it_is": "a converged saddle", "zero-point_energy_above_the_free_gas's_eV": 0.02, "gas's_wavenumbers_per_cm": [160, 240], "nearest_contacts_Å": "Ar···H 2.23, Ar···H 2.24, Ar···H 2.38, Ar···H 2.63, Ar···Si 3.00, Ar···Si 3.06", "gas's_Bader_charge": -0.05, "from_its_centre_to_the_untouched_film's_nearest_atom_Å": 1.36, "film's_largest_move_Å": "H 0.94", "film's_strain_energy_eV": 1.09, "film's_bonds_changed": "none", "film's_atoms_within_4_Å_of_that_centre": "H 1.55 -0.77 -1.41; H -1.39 -1.25 1.25; H 0.28 2.01 -1.24; H 0.75 -2.52 -0.16; Si -1.23 -0.74 2.63; Si -0.19 3.04 -0.29; Si 1.72 -0.05 -2.68; Si 0.63 2.66 1.94; H -2.57 0.48 -2.12; Si -1.31 1.62 2.84; Si 0.21 -3.74 -0.82"}}, "barrier_to_diffusion_eV": {"r²SCAN+rVV10": 1.83, "rev-vdW-DF2": 1.73, "PBE0-D3(BJ)": 1.72, "r²SCAN": 1.84}, "the_step_across_that_top_in_r²SCAN+rVV10": {"gas's_move_Å": 5.7, "film's_largest_move_Å": 0.3, "smallest_ring_found_that_the_gas_passes_through": "Si₁₃", "larger_ring_found_around_the_gas_at_the_top": "Si₁₆", "top_above_the_minima_on_its_two_sides,_at_the_relaxations'_settings_eV": [1.83, 1.62]}}, "cell 5": {"search": "The potential tried 74 windows and relaxed 91 hops among 63 sites, in 48,242 force calls. The path repeats after 13.1 Å. DFT was run at 7 of its 20 tops, and at 9 of rival paths.", "highest_top": {"energy_above_the_free_gas_eV": {"r²SCAN+rVV10": 4.48, "rev-vdW-DF2": 4.33, "PBE0-D3(BJ)": 4.59, "r²SCAN": 4.66}, "r²SCAN+rVV10": {"it_is": "a converged saddle", "zero-point_energy_above_the_free_gas's_eV": 0.02, "gas's_wavenumbers_per_cm": [170, 190], "nearest_contacts_Å": "Ar···H 2.39, Ar···Si 2.77, Ar···Si 3.00, Ar···H 3.05, Ar···Si 3.08, Ar···Si 3.10", "gas's_Bader_charge": -0.08, "from_its_centre_to_the_untouched_film's_nearest_atom_Å": 1.52, "film's_largest_move_Å": "Si 1.13", "film's_strain_energy_eV": 3.4, "film's_bonds_changed": {"broken": {"Si–Si": 1}}, "film's_atoms_within_4_Å_of_that_centre": "H -1.30 -0.17 -2.00; Si 0.65 -1.43 2.28; Si -1.46 -1.64 -2.04; H 0.78 0.10 -2.94; Si 1.79 2.32 -0.92; Si -1.83 2.28 1.03; Si 0.33 3.13 0.74; Si 0.61 1.59 -2.83; Si 3.28 0.65 -0.02; Si 0.04 -3.18 -1.10; Si 2.73 -0.46 2.04; H 3.25 -0.40 -1.09; Si -0.34 -3.26 1.21; Si -2.95 1.82 -0.92; H 1.50 -3.08 -1.41; Si -1.62 2.26 -2.81; Si -3.21 -2.29 -0.54"}}, "barrier_to_diffusion_eV": {"r²SCAN+rVV10": 4.61, "rev-vdW-DF2": 4.46, "PBE0-D3(BJ)": 4.73, "r²SCAN": 4.57}, "the_step_across_that_top_in_r²SCAN+rVV10": {"gas's_move_Å": 8.0, "film's_largest_move_Å": 1.3, "smallest_ring_found_that_the_gas_passes_through": "Si₁₂", "top_above_the_minima_on_its_two_sides,_at_the_relaxations'_settings_eV": [0.54, 4.61]}}}, "run_times": ["r²SCAN+rVV10 relaxation and vibrations of the free gas, in VASP (1 atoms): 98 s on 16 vCPUs (Intel Xeon).", "single points in r²SCAN+rVV10, then rev-vdW-DF2, then r²SCAN, then PBE0-D3(BJ), in VASP, 16 runs (1 to 121 atoms): 177 to 3,375 s each on 16 vCPUs (AMD EPYC, Intel Xeon).", "r²SCAN+rVV10 relaxation of the film alone, in VASP, 10 runs (120 atoms): 241 to 1,100 s each on 16 vCPUs (AMD EPYC, Intel Xeon).", "the search for sites and paths with the learned potential PET-MAD-S 1.6, 5 runs (121 atoms): 1,259 to 7,063 s each on 16 vCPUs (AMD EPYC).", "r²SCAN+rVV10 relaxation of the gas at a site, in VASP, 12 runs (121 atoms): 224 to 954 s each on 16 vCPUs (AMD EPYC, Intel Xeon).", "r²SCAN+rVV10 search for the saddle at a top, in VASP, 39 runs (121 atoms): 391 to 6,751 s each on 16 vCPUs (AMD EPYC, Intel Xeon).", "r²SCAN+rVV10 relaxations from both sides of the highest top, in VASP, 7 runs (121 atoms): 1,387 to 4,130 s each on 16 vCPUs (AMD EPYC, Intel Xeon).", "single points in r²SCAN+rVV10, in VASP, 10 runs (120 atoms): 264 to 575 s each on 16 vCPUs (AMD EPYC, Intel Xeon).", "r²SCAN+rVV10 vibrations of the gas in the held film, in VASP, 10 runs (121 atoms): 604 to 1,882 s each on 16 vCPUs (AMD EPYC, Intel Xeon)."]}